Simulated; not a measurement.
{"formula": "ScZr4P5", "space_group": "I4/mmm", "property": "optical response and colour of a metal", "method": {"name": "r²SCAN", "program": "dft", "known_error": "In our tests on 21 metals, its reflectance near 633 nm missed the measured one by 4 percentage points in the median, but by 19 to 28 in copper, TiN and AuAl₂, and in an earlier test by 38 in VN."}, "notes": ["The spectrum is that of independent particles, without local fields or spin–orbit coupling. The free electrons' damping isn't calculated, but taken as 0.1 eV. The transitions between bands are smeared by 0.1 eV, and their lifetimes, which would smooth peaks and dips, are left out.", "A reflectance is a flat surface's at normal incidence, and the colour is that of its mirror reflection in daylight. They and ε are means over polarisations. The film is free-standing and has that mean ε, and the sunlight is AM1.5G. The sphere is far smaller than the wavelength, and a value for a range is a mean over photon energy. The dip is the lowest clear local minimum from 390 to 750 nm, and its place is only rough.", "The lowest plasmon is taken as the first energy at which ε₁ rises through zero with an ε₂ under 2, or under 5 if that zero is sharp. The strongest peak of energy loss can lie far higher. Over 8 eV ε₁ often grazes zero, so the plasmon can be many eV wide, and another zero could have counted. Its energy hasn't been tested against measurement."], "values": {"unscreened_plasma_energy_of_free_electrons_eV": 5.77, "least_unscreened_plasma_energy_over_polarisations_eV": 5.37, "polarisation_of_plasmon_and_onset": "none, as they are those of the mean ε", "lowest_plasmon_eV": 18.54, "interband_onset_eV": null, "reflectance_percent": {"450 nm": 38, "550 nm": 36, "633 nm": 35, "650 nm": 35}, "permittivity_at_633_nm": {"ε1": 1.7, "ε2": 7.9}, "dip_in_reflectance": {"wavelength_nm": 610, "reflectance_percent": 34}, "interband_ε2": {"0.5 eV": 35, "0.75 eV": 16, "1 eV": 11, "1.25 eV": 7.1, "1.5 eV": 7.0, "2 eV": 7.7, "3 eV": 11, "5 eV": 9.6}, "colour_CIELAB": {"L*": 66, "a*": 0, "b*": -3, "C*": 3}, "sunlight_absorbed_by_an_opaque_piece_percent": 44, "daylight_through_a_10_nm_film_percent": 43, "width_of_hyperbolic_range_eV": 0.0, "absorption_of_a_small_sphere_in_water_um2_per_um3": {"400 to 700 nm": 18, "700 to 1350 nm": 11}, "mean_interband_ε2_from_800_to_2500_nm": 13}, "structure": {"cell": {"a": 3.742, "c": 26.484}, "sites": [["Sc", "2a", 0, 0, 0], ["Zr", "4e", 0, 0, 0.2001], ["Zr", "4e", 0, 0, 0.4], ["P", "2b", 0, 0, 0.5], ["P", "4e", 0, 0, 0.0997], ["P", "4e", 0, 0, 0.3]], "relaxed_in": "r²SCAN", "starting_structure": "a calculated one from the Alexandria database"}, "ground_state": {"method": "r²SCAN", "program": "dft", "energy_above_hull_meV_per_atom": 29, "magnetic_order": "none"}, "notes_on_the_results": {"notes": ["The free electrons' plasma energy is 5.77 eV (6.0 across c and 5.4 along c). The mean ε₁ first rises through zero at 1.83 eV, but with an ε₂ of 7.7 that is too damped to count as a plasmon. The lowest zero that is sharp, or has little loss, is the plasmon at 18.54 eV.", "Up to 8 eV, the mean ε₂ of the transitions between bands has local peaks of 11 at 3.0 eV and 9.2 at 6.9 eV. It is already over 1 at 0.3 eV, the lowest energy that is looked at, so no onset is given. A clear window, in which it stays under 1 just above the plasmon, is looked for only where the plasmon lies under 5 eV.", "Between 0.5 and 5 eV, a small sphere of it in water absorbs with its most prominent peak at 1.68 eV, where its cross-section for each volume is 23 μm² per μm³ and ε is −2.6 + 7.2i for the polarisation that absorbs most. By 5 eV that cross-section has risen further, to 45. The sphere's plasmon needs ε₁ near −3.5 and a small ε₂.", "From 5.36 eV to 5.55 eV, ε₁ is negative for one polarisation and positive for another, and that is the widest of several such stretches. But to count as hyperbolic it has to be larger in size than ε₂ in both, and no such range is 0.05 eV wide. Within that stretch it comes nearest at 5.48 eV, where ε is 0.27 + 10i across c and −0.24 + 9.0i along c."]}, "run_times": {"this_property": ["r²SCAN single point with independent-particle optics (10 atoms, 324 k-points, 162-point k-mesh for the optics, 128 bands, k·p interpolation between the k-points): 83 s on 4 vCPUs (AMD EPYC)."]}}